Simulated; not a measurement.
{"formula": "Sr2NiGe3", "space_group": "Fmmm", "property": "optical response and colour of a metal", "method": {"name": "r²SCAN", "program": "dft", "known_error": "In our tests on 21 metals, its reflectance near 633 nm missed the measured one by 4 percentage points in the median, but by 19 to 28 in copper, TiN and AuAl₂, and in an earlier test by 38 in VN."}, "notes": ["The spectrum is that of independent particles, without local fields or spin–orbit coupling. The free electrons' damping isn't calculated, but taken as 0.1 eV. The transitions between bands are smeared by 0.1 eV, and their lifetimes, which would smooth peaks and dips, are left out.", "A reflectance is a flat surface's at normal incidence, and the colour is that of its mirror reflection in daylight. They and ε are means over polarisations. The film is free-standing and has that mean ε, and the sunlight is AM1.5G. The sphere is far smaller than the wavelength, and a value for a range is a mean over photon energy.", "The lowest plasmon is taken as the first energy at which ε₁ rises through zero with an ε₂ under 2, or under 5 if that zero is sharp. The strongest peak of energy loss can lie far higher. Over 8 eV ε₁ often grazes zero, so the plasmon can be many eV wide, and another zero could have counted. Its energy hasn't been tested against measurement."], "structure": {"cell": {"a": 8.353, "b": 9.343, "c": 14.495}, "sites": [["Sr", "8f", 0.25, 0.25, 0.25], ["Sr", "8h", 0, 0.2463, 0], ["Ni", "8i", 0, 0, 0.3327], ["Ge", "8i", 0, 0, 0.174], ["Ge", "16n", 0.2376, 0, 0.4129]], "relaxed_in": "r²SCAN", "starting_structure": "a calculated one from the Alexandria database"}, "values": {"unscreened_plasma_energy_of_free_electrons_eV": 3.21, "least_unscreened_plasma_energy_over_polarisations_eV": 1.87, "polarisation_of_plasmon_and_onset": "along c", "lowest_plasmon_eV": 12.76, "interband_onset_eV": null, "reflectance_percent": {"450 nm": 41, "550 nm": 40, "633 nm": 40, "650 nm": 40}, "permittivity_at_633_nm": {"ε1": 4.2, "ε2": 11}, "interband_ε2": {"0.5 eV": 30, "0.75 eV": 31, "1 eV": 17, "1.25 eV": 11, "1.5 eV": 11, "2 eV": 11, "3 eV": 11, "5 eV": 6.7}, "colour_CIELAB": {"L*": 70, "a*": 0, "b*": 0, "C*": 0}, "sunlight_absorbed_by_an_opaque_piece_percent": 55, "daylight_through_a_10_nm_film_percent": 38, "width_of_hyperbolic_range_eV": 0.0, "absorption_of_a_small_sphere_in_water_um2_per_um3": {"400 to 700 nm": 15, "700 to 1350 nm": 6.9}, "mean_interband_ε2_from_800_to_2500_nm": 20}, "ground_state": {"method": "r²SCAN", "program": "dft", "energy_above_hull_meV_per_atom": 0, "magnetic_order": "none"}, "notes_on_the_results": {"notes": ["The free electrons' plasma energy is 3.21 eV (3.6 along a, 1.9 along b and 3.9 along c). The plasmon is given for light polarised along c, where the crystal conducts best. That polarisation's ε₁ first rises through zero at 1.38 eV, but with an ε₂ of 13 that is too damped to count as a plasmon. The lowest zero that is sharp, or has little loss, is the plasmon at 12.76 eV.", "Up to 8 eV, the mean ε₂ of the transitions between bands has a local peak of 34 at 0.6 eV. For light polarised along c, the ε₂ of the transitions between bands is already over 1 at 0.3 eV, the lowest energy that is looked at, so no onset is given. A clear window, in which it stays under 1 just above the plasmon, is looked for only where the plasmon lies under 5 eV.", "At 633 nm, by axis, ε is 1.3 + 14i along a, 8.8 + 5.3i along b and 2.3 + 14i along c. Depending on the polarisation, it reflects 47% along a, 29% along b and 45% along c, a contrast of 17 points by the unrounded values.", "The absorption of a small sphere of it in water has no strong, clear peak between 0.5 and 5 eV, but rises to 68 μm² per μm³ by 5 eV. The sphere's plasmon needs ε₁ near −3.5 and a small ε₂.", "From 4.33 eV to 6.84 eV, ε₁ is negative for one polarisation and positive for another, and that is the widest of several such stretches. But to count as hyperbolic it has to be larger in size than ε₂ in both, and no such range is 0.05 eV wide. Within that stretch it comes nearest at 4.92 eV, where ε is −3.1 + 7.0i along a, 3.6 + 7.2i along b and −3.5 + 7.0i along c."]}, "run_times": {"this_property": ["r²SCAN single point with independent-particle optics (12 atoms, 243 k-points, 190 bands, k·p interpolation between the k-points): 4.2 min on 4 vCPUs (AMD EPYC)."]}}